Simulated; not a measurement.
{"formula": "LiBaAs", "space_group": "P-6m2", "property": "point defect", "of": {"defect": "interstitial Ba"}, "method": {"name": "HSE06 supercell at one k-point, with the atoms held where r²SCAN+rVV10 left them after a search in PBEsol, and corrected for its size", "program": "VASP 6.6.1, with our DFT code for the band gap and the permittivities, and pydefect 0.10.1 for the correction"}, "notes": ["Charges from +2 to 0 were calculated, in a supercell of 48 atoms whose images lie 11.9 Å apart. There, at one mean-value k-point, away from Γ, VASP relaxed seven defect structures with PBEsol, and then, with r²SCAN+rVV10, the best at each charge that the defect held. A relaxation stops, often at its first step in the second functional, once it is predicted to gain under 4 meV more in the first or 8 meV in the second, and that gain is counted. One that runs out of steps may have up to 50 meV left. The size correction (after Kumagai and Oba) uses a static permittivity of 14 to 31 by axis.", "Only its likeliest places were calculated, so a lower one may have been missed. Only the nearest neighbours are listed, so longer bonds may be left out.", "The remaining notes are on the crystal's structure and ground state.", "A real form can lie above another if it is made at high pressure or temperature. DFT can also misrank two forms, as r²SCAN puts rutile above anatase, and hcp Co above bcc."], "caution": "Some of these results are doubtful; see the notes after them.", "values": {"host_band_gap_eV": 1.22, "stable_charges": [2, 1, 0], "further_charges_may_be_stable": true, "transition_levels": [{"charges": "+2/+1", "above_valence_band_eV": 0.94, "below_conduction_band_eV": 0.29}, {"charges": "+1/0", "above_valence_band_eV": null, "below_conduction_band_eV": null}]}, "structure": {"cell": {"a": 4.506, "c": 4.571}, "sites": [["Li", "1a", 0, 0, 0], ["Ba", "1d", "1/3", "2/3", 0.5], ["As", "1e", "2/3", "1/3", 0]], "relaxed_in": "r²SCAN+rVV10", "starting_structure": "a calculated one from the Materials Project"}, "ground_state": {"method": "r²SCAN+rVV10", "program": "our DFT code", "energy_above_hull_meV_per_atom": 44, "magnetic_order": "none"}, "notes_on_the_results": {"notes": ["VASP then ran HSE06 on three of the defect's structures and on the perfect cell, with the atoms held. Those are the states that were stable in r²SCAN or might become so, and the hybrid hasn't tested any other charge. The valence-band top is the perfect cell's highest level, moved by r²SCAN's step from its k-point to the true top, and the gap of 1.2 eV is HSE06's by our DFT code.", "As the Fermi level rises through the gap, the defect's charge goes from +2 to +1, then 0. (+2/+1) lies 0.94 eV above the valence-band top and 0.29 eV below the conduction-band bottom. (+1/0) isn't settled: at a charge of 0, a further electron may well be held like the one before it, but this method can't show by how much. It isn't known whether the defect can turn negative.", "Counting from the valence-band top, the study from r²SCAN+rVV10's energies, in the same gap, has (+2/+1) at 0.88 eV; (+1/0) not settled.", "At a charge of +2, it has 2 Li at 2.76 Å, 3 Ba at 3.15 Å and 1 As at 3.35 Å. At a charge of +1, with one unpaired electron and 57% of the atoms' spin on three Ba, it has 2 Li at 2.76 Å, 3 Ba at 3.15 to 3.21 Å and 1 As at 3.33 Å, and one Ba atom has moved 0.7 Å away from it.", "These further numbers aren't settled. By HSE06's own states, at +2, +1 and 0, (+1/0) lies 0.18 eV inside the conduction band. The energy of so spread an electron depends on the cell. At its one k-point, the perfect crystal's lowest empty level lies 0.45 eV above the conduction-band bottom, and the electron gains up to 0.10 eV by exchange with itself.", "The remaining notes are on the crystal's structure and ground state.", "The crystal lies 44 meV per atom above another structure of this formula, one built by analogy with a form of LiBaP, in space group P6_3/mmc.", "At its size, the gap in r²SCAN+rVV10 is typically 20 to 40% too narrow, by our tests, and can be under half the real one."], "on_the_method": {"known_error": "This sort of defect wasn't checked systematically, but donors' levels deeper than 0.1 eV were 0.3 eV from measured ones on average, and anion vacancies' 0.5 eV."}}, "run_times": {"this_property": ["Our DFT code, r²SCAN single point, 2 runs (3 atoms): 7 s (5×5×5 k-mesh) and 7 s (8×8×8 k-mesh) on 4 vCPUs (AMD EPYC).", "Our DFT code, r²SCAN single point with band energies, 2 runs (3 atoms, 7×7×7 k-mesh): 7 s (bands at 3 k-points) and 11 s (bands at 133 k-points) on 4 vCPUs (AMD EPYC).", "Our DFT code, HSE06 single point with band energies (3 atoms, 6×6×6 k-mesh, bands at 1 k-point): 21 s on 16 vCPUs (AMD EPYC).", "Our DFT code, r²SCAN single point with band energies (3 atoms, 7×7×7 k-mesh, bands at 4 k-points): 8 s on 4 vCPUs (Intel Xeon).", "Our DFT code, r²SCAN DFPT Γ-point phonons, permittivity and Born charges with their ground state (3 atoms, 7×7×7 k-mesh, further k-points of its own for the field's response): 59 s on 4 vCPUs (Intel Xeon).", "pydefect, finite-size charge corrections, 9 runs: 2 to 3 s each on 4 vCPUs (AMD EPYC), summing to 20 s.", "Its runs, timed or not, include those on the perfect crystal, and the semilocal search for the defect's structures."]}}